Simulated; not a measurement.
{"formula": "ZnNiSiO4", "space_group": "Cmcm", "property": "relaxed structure and formation energy", "method": {"name": "r²SCAN+U (U = 2.4 eV on Ni)", "program": "dft", "known_error": "On oxides and halides with a U in our tests, it missed measured formation enthalpies by 0.03 eV per atom and volumes by 1% on average. Its competing phases and elements may have used any of our builds. Put on one zero, their energies agreed within 0.13 meV per atom in nine of ten, but about one magnetic run in fifty ended in another state."}, "notes": ["A learned potential took the relaxation's first steps, and DFT finished it. No distortion of lower symmetry was looked for, except any that an order of spins or orbitals brings, so the crystal may be unstable against one.", "The hull is built from a list of measured and predicted phases of these elements, in the same method. Most of those were relaxed by a learned potential and then loosely by DFT, which in a few left the potential's cell as it was.", "The energies of the metals with a U, and of O₂, F₂ and Cl₂, each have a shift that is fitted to measured formation enthalpies.", "A label such as O1 counts that element's sites, in the structure's order.", "The formation energy is relative to hcp Zn, Ni's fitted energy, diamond Si and O₂'s fitted energy.", "Our list of phases has no other structure of this formula, so none was compared.", "Its gap is called direct or indirect in the zone of the magnetic cell, which is twice as large as the crystal's primitive cell and folds its bands.", "In our tests on oxides of divalent Mn or Ni, the gap in r²SCAN with a U was mostly too narrow, by up to 1.8 eV.", "r²SCAN+U can choose the wrong magnetic order, or give one to a crystal that really has none."], "structure": {"cell": {"a": 5.518, "b": 8.498, "c": 6.067}, "sites": [["Zn", "4c", 0, 0.332, 0.25], ["Ni", "4a", 0, 0, 0], ["Si", "4c", 0, 0.6486, 0.25], ["O", "8f", 0, 0.2391, 0.535], ["O", "8g", 0.2333, 0.5251, 0.25]], "relaxed_in": "r²SCAN+U (U = 2.4 eV on Ni)", "before_relaxation": {"source": "a calculated one from the Alexandria database", "space_group": "Cmcm", "cell": {"a": 5.576, "b": 8.603, "c": 6.131}, "sites": [["Zn", "4c", 0, 0.3329, 0.25], ["Ni", "4a", 0, 0, 0], ["Si", "4c", 0, 0.6492, 0.25], ["O", "8f", 0, 0.2384, 0.5355], ["O", "8g", 0.2335, 0.5259, 0.25]]}}, "values": {"formation_energy_eV_per_atom": -2.163, "energy_above_hull_meV_per_atom": 35, "band_gap_eV": 3.4, "gap_is_direct": false, "least_direct_gap_eV": 3.75, "density_g_per_cm3": 5.05, "volume_Å3_per_atom": 10.16, "magnetic_order": "antiferromagnetic", "kind_of_order_is_decided_in_this_method": true, "net_moment_μB_per_formula_unit": 0.0, "dimensions_of_bonding": 3, "is_polar": false, "nearest_neighbours_Å": {"Si–O": 1.62, "Zn–O": 1.9, "Ni–O": 2.04}, "neighbours": {"Zn": "4 O (2 at 1.90 and 2 at 2.09 Å) [ZnO₄, with angles of 76, 109 and 131°]", "Ni": "6 O (2 at 2.04 and 4 at 2.12 Å) [NiO₆ octahedron]", "Si": "4 O (2 at 1.62 and 2 at 1.66 Å) [SiO₄ tetrahedron, angles 102 to 112°]", "O1": "1 Si at 1.62 Å, 1 Zn at 1.90 Å and 1 Ni at 2.04 Å", "O2": "1 Si at 1.66 Å, 1 Zn at 2.09 Å and 2 Ni at 2.12 Å"}, "shortest_distances_of_other_pairs_Å": {"Zn–Si": 2.69, "Ni–Ni": 3.03, "Zn–Ni": 3.2, "Ni–Si": 3.35, "Si–Si": 3.95}, "lowest_mixture_of_other_formulas": [{"formula": "Ni2SiO4", "space_group": "Fd-3m", "share_of_atoms": 0.5, "formation_energy_eV_per_atom": -2.048, "structure_is_from": "the Materials Project"}, {"formula": "Zn2SiO4", "space_group": "R-3", "share_of_atoms": 0.5, "formation_energy_eV_per_atom": -2.347, "structure_is_from": "the Materials Project"}], "energy_above_that_mixture_meV_per_atom": 35}, "notes_on_the_results": {"notes": ["Through its 4 O, Zn shares an edge with 1 Si, and corners with 6 Ni and 2 Si. Through its 6 O, Ni shares edges with 2 Ni, and corners with 6 Zn and 6 Si. Through its 4 O, Si shares an edge with 1 Zn, and corners with 2 Zn and 6 Ni.", "Occupations of the d shells' natural orbitals, out of 1 for each spin, with U = 2.4 eV on Ni: Ni, majority 1.00 × 4, 0.99 and minority 1.00 × 3, 0.13, 0.12."]}, "run_times": {"relaxation_and_ground_state": ["The learned potential PET-OMat, first guess at the structure, which DFT may not use (14 atoms): 9 s on 4 vCPUs (Intel Xeon).", "r²SCAN+U single point, 13 runs: from 7 s (14 atoms, 60 k-points, light settings) to 21 s (28 atoms, 32 k-points, spin-polarised, light settings) on 4 vCPUs (AMD EPYC), summing to 3.0 min.", "r²SCAN+U single point, 2 runs (spin-polarised): 9 s (14 atoms, 288 k-points) and 20 s (28 atoms, 144 k-points) on 16 vCPUs (AMD EPYC).", "r²SCAN+U relaxation (14 atoms, 60 k-points, spin-polarised, 5 steps): 9 s on 16 vCPUs (AMD EPYC).", "r²SCAN+U single point with band energies, 2 runs (28 atoms, 144 k-points, spin-polarised): 32 s (bands at 64 k-points) and 33 s (bands at 10 k-points) on 16 vCPUs (AMD EPYC).", "Together these used 40 vCPU-minutes."]}}